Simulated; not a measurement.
{"material": "Dy on 4H-SiC(0001)", "family": "contacts to silicon carbide", "design": {"semiconductor": "4H-SiC", "face": "(0001)", "contact": "Dy"}, "name": "Dy on 4H-SiC(0001)", "semiconductor": "4H-SiC", "semiconductor_face": "(0001)", "contact": "Dy", "contact_structure": "hcp", "contact_space_group": "P6_3/mmc", "spin": "none, so any magnetic order is left out", "terminating_element": null, "segregated_element": null, "method": "Periodic cells of alternating semiconductor and contact, each with two interfaces and its own orientation of the contact, which takes the strain. The learned potential PET-MAD chose each cell's endings and arrangement. Our DFT code then relaxed all but the semiconductor's middle in r²SCAN (PAW, 480 eV). A barrier joins r²SCAN's Fermi level to the bulk's HSE06 band edges through the electrostatic potential in that middle, with spin–orbit coupling in the valence edge. It is the named face's, and the interface energy is the mean of that face's and the opposite one's. The interface energy is against the bulk semiconductor and the strained contact, whose strain energy is the learned potential's, at the chemical potentials given, which are in the middle of any range that is left free, and against the pure element for any added atoms. That with no reservoir has each cell at the potentials that favour it least, of those that the two crystals allow. A relaxation has settled once its forces are under 0.12 eV/Å and the next step promises under 0.03 eV, or once they are under 0.35 eV/Å and two steps have gained under 0.03 eV.", "check_against_measurements": {"summary": "This method failed its comparison with measurements on such contacts. Against 8 published barriers of cleanly laid or reacted contacts on bare 6H-SiC, it was 0.39 eV off (root mean square), and 0.18 eV too high on average. Seven more, on oxygen-covered 3C-SiC, were 0.71 eV too low. Over all 15, the difference between two contacts was 0.51 eV off, which is worse than the 0.41 eV of predicting none, and had the right sign in only 12 of 23 pairs that differ by 0.2 eV or more. Most compounds, and interface energies, are unchecked. The calculated gaps are 0.11 to 0.14 eV under the measured ones in Hara's thesis (Kyoto University). So these values are this method's, and aren't known to be a real contact's.", "properties": {}}, "known_limit": "Where our DFT code holds a lanthanide's 4f shell in the core, it uses pslibrary's PAW files with an added f projector. That projector was set by agreement with VASP, so a repeat in VASP isn't wholly independent.", "notes": ["with one cell, the barrier is that of the arrangement found, and another search could give a different one", "on this polar face the barrier is rough, as the potential's slope in the semiconductor's middle is followed in a straight line to the face", "the 4f electrons of Dy are held in the core, as for a trivalent atom", "every interface is clean and at 0 K; the search lets the outer 3 to 4 Å of each crystal mix, which for a reactive metal can take up most or all of the contact, as that may be only 11 Å thick", "the search is short and can miss the lowest arrangement, and the barriers have no image lowering or band bending", "the k-mesh is shifted to leave out the zone's centre, so states at a band's very edge aren't sampled; a negative barrier means that the Fermi level lies in the band, and its size is rough", "VASP supplied the band edges' small steps from the k-mesh to the true extrema, and the spin–orbit shift", "the learned potential was given Y in place of Dy", "the search could add or remove outer atoms, so the element that meets the contact needn't be the one that usually ends this face"], "electron_barrier_eV": 0.96, "hole_barrier_eV": 2.18, "hse06_band_gap_eV": 3.14, "interface_energy_J_per_m2": 0.86, "interface_energy_with_no_reservoir_J_per_m2": 0.86, "values_are": "means over the cells", "cells_without_a_result": 0, "barrier_standard_error_eV": 0.27, "barrier_standard_error_is": "from the 0.27 eV by which such a contact's cells usually scatter", "chemical_potentials_against_the_elements_eV": {"Si": -0.36, "C": -0.36, "Dy": 0.0}, "cells": [{"contact_face": "(0001)", "contact_strains_percent": [-2.2, -2.2], "area_angstrom2": 32.8, "formula": "C32Dy15Si32", "electron_barrier_eV": 0.96, "hole_barrier_eV": 2.18, "interface_energy_J_per_m2": 0.86, "rough_electron_barrier_at_the_opposite_face_eV": 1.66, "depth_of_the_deepest_atom_whose_bonding_differs_from_the_bulks_angstrom": 5.1, "k_mesh": [6, 6, 1], "largest_force_eV_per_angstrom": 0.073, "relaxation_settled": true, "thickest_mixed_layer_angstrom": 0.0, "contact_atoms": 15, "contact_atoms_over_3.6_angstrom_from_the_semiconductors": 9, "structure_from_the_learned_potential": {"lattice_angstrom": [[6.152, 0.0, 0.0], [-3.076, 5.327, 0.0], [1.591, -0.988, 34.661]], "species": ["Dy", "Dy", "Dy", "Dy", "Dy", "Dy", "C", "C", "C", "C", "Si", "Si", "Si", "Si", "C", "C", "C", "C", "Si", "Si", "Si", "Si", "C", "C", "C", "C", "Si", "Si", "Si", "Si", "C", "C", "C", "C", "Si", "Si", "Si", "Si", "C", "C", "C", "C", "Si", "Si", "Si", "Si", "C", "C", "C", "C", "Si", "Si", "Si", "Si", "C", "C", "C", "C", "Si", "Si", "Si", "Si", "Si", "C", "C", "C", "Si", "Si", "Si", "C", "Dy", "Dy", "Dy", "Dy", "Dy", "Dy", "Dy", "Dy", "Dy"], "cartesian_positions_angstrom": [[1.01, 1.834, -15.405], [-2.028, 3.537, -15.399], [0.964, 5.318, -15.406], [-0.035, 0.013, -12.653], [3.049, 1.781, -12.496], [-0.021, 3.554, -12.207], [4.603, 2.653, -10.451], [3.072, 0.008, -10.452], [1.544, 2.659, -10.451], [-3.078, 5.326, -10.335], [1.553, 4.449, -9.783], [-1.56, 4.446, -9.784], [0.0, 1.755, -9.781], [3.074, 1.772, -9.736], [1.528, 4.433, -7.877], [-1.532, 4.433, -7.877], [-0.002, 1.783, -7.875], [3.074, 1.774, -7.857], [4.618, 0.882, -7.244], [3.075, 3.556, -7.245], [1.531, 0.882, -7.244], [-0.001, 3.55, -7.242], [-0.0, 3.551, -5.346], [1.537, 0.886, -5.349], [3.076, 3.552, -5.349], [4.615, 0.887, -5.349], [1.537, 4.438, -4.726], [3.076, 1.775, -4.728], [-1.538, 4.438, -4.726], [-0.0, 1.775, -4.726], [1.538, 4.44, -2.836], [3.076, 1.776, -2.836], [-1.538, 4.44, -2.836], [0.0, 1.776, -2.836], [0.0, 0.0, -2.205], [-1.538, 2.664, -2.205], [3.076, 0.0, -2.205], [1.538, 2.664, -2.205], [0.0, 0.0, -0.312], [-1.538, 2.664, -0.312], [3.076, 0.0, -0.312], [1.538, 2.664, -0.312], [1.538, 4.44, 0.312], [3.076, 1.776, 0.312], [-1.538, 4.44, 0.312], [0.0, 1.776, 0.312], [1.538, 4.44, 2.199], [3.076, 1.776, 2.199], [-1.538, 4.44, 2.199], [0.0, 1.776, 2.199], [0.0, 3.552, 2.83], [1.538, 0.888, 2.83], [3.076, 3.552, 2.83], [4.614, 0.888, 2.83], [-0.056, 3.547, 4.693], [1.538, 0.918, 4.77], [3.131, 3.548, 4.695], [4.614, 0.85, 4.806], [1.537, 4.338, 5.258], [3.093, 1.797, 5.377], [-1.537, 4.486, 5.408], [-0.018, 1.797, 5.376], [1.535, 3.262, 7.284], [0.026, 2.029, 7.284], [3.047, 2.029, 7.286], [-1.535, 4.604, 7.384], [-1.539, 2.818, 8.003], [0.129, 0.334, 8.158], [2.957, 0.332, 8.159], [1.539, 4.73, 8.473], [1.571, 2.453, 10.022], [-1.512, 4.396, 10.579], [4.647, 0.75, 10.615], [-0.417, 2.586, 13.376], [2.57, 4.284, 13.396], [2.554, 0.834, 13.394], [1.571, 2.573, 16.332], [-1.5, 4.348, 16.345], [4.651, 0.799, 16.317]]}, "structure_relaxed_in_r2scan": {"lattice_angstrom": [[6.152, 0.0, 0.0], [-3.076, 5.327, 0.0], [1.591, -0.998, 34.368]], "species": ["Dy", "Dy", "Dy", "Dy", "Dy", "Dy", "C", "C", "C", "C", "Si", "Si", "Si", "Si", "C", "C", "C", "C", "Si", "Si", "Si", "Si", "C", "C", "C", "C", "Si", "Si", "Si", "Si", "C", "C", "C", "C", "Si", "Si", "Si", "Si", "C", "C", "C", "C", "Si", "Si", "Si", "Si", "C", "C", "C", "C", "Si", "Si", "Si", "Si", "C", "C", "C", "C", "Si", "Si", "Si", "Si", "Si", "C", "C", "C", "Si", "Si", "Si", "C", "Dy", "Dy", "Dy", "Dy", "Dy", "Dy", "Dy", "Dy", "Dy"], "cartesian_positions_angstrom": [[1.008, 1.824, -15.386], [-2.045, 3.513, -15.387], [0.947, 5.308, -15.374], [-0.002, 0.001, -12.662], [3.07, 1.773, -12.495], [-0.001, 3.549, -12.15], [4.6, 2.655, -10.455], [3.072, 0.017, -10.455], [1.551, 2.66, -10.453], [-3.077, 5.329, -10.34], [1.558, 4.455, -9.783], [-1.562, 4.453, -9.783], [-0.0, 1.751, -9.783], [3.075, 1.777, -9.737], [1.529, 4.437, -7.876], [-1.531, 4.436, -7.877], [-0.0, 1.786, -7.876], [3.075, 1.777, -7.864], [4.618, 0.886, -7.249], [3.075, 3.558, -7.25], [1.533, 0.886, -7.249], [-0.001, 3.553, -7.243], [-0.0, 3.552, -5.345], [1.537, 0.888, -5.35], [3.075, 3.553, -5.351], [4.614, 0.888, -5.35], [1.537, 4.44, -4.728], [3.075, 1.776, -4.73], [-1.538, 4.44, -4.728], [-0.0, 1.777, -4.728], [1.538, 4.44, -2.836], [3.076, 1.776, -2.836], [-1.538, 4.44, -2.836], [0.0, 1.776, -2.836], [0.0, 0.0, -2.205], [-1.538, 2.664, -2.205], [3.076, 0.0, -2.205], [1.538, 2.664, -2.205], [0.0, 0.0, -0.312], [-1.538, 2.664, -0.312], [3.076, 0.0, -0.312], [1.538, 2.664, -0.312], [1.538, 4.44, 0.312], [3.076, 1.776, 0.312], [-1.538, 4.44, 0.312], [0.0, 1.776, 0.312], [1.538, 4.44, 2.199], [3.076, 1.776, 2.199], [-1.538, 4.44, 2.199], [0.0, 1.776, 2.199], [0.0, 3.552, 2.83], [1.538, 0.888, 2.83], [3.076, 3.552, 2.83], [4.614, 0.888, 2.83], [-0.05, 3.549, 4.693], [1.539, 0.922, 4.756], [3.13, 3.55, 4.695], [4.615, 0.851, 4.796], [1.54, 4.343, 5.263], [3.093, 1.797, 5.382], [-1.534, 4.487, 5.406], [-0.015, 1.797, 5.383], [1.541, 3.265, 7.301], [0.037, 2.012, 7.285], [3.046, 2.011, 7.281], [-1.524, 4.604, 7.36], [-1.538, 2.808, 8.008], [0.162, 0.327, 8.201], [2.951, 0.328, 8.203], [1.554, 4.702, 8.526], [1.591, 2.444, 9.994], [-1.492, 4.405, 10.58], [4.668, 0.762, 10.606], [-0.434, 2.58, 13.324], [2.561, 4.222, 13.338], [2.504, 0.808, 13.392], [1.559, 2.555, 16.21], [-1.521, 4.322, 16.187], [4.638, 0.774, 16.094]]}}], "run_times": ["structure search with the learned potential PET-MAD (79 atoms): 497 s on 16 vCPUs (AMD EPYC).", "r²SCAN relaxation in our DFT code (79 atoms): 134 s on 16 vCPUs (AMD EPYC).", "r²SCAN single point in our DFT code (79 atoms): 192 s on 16 vCPUs (AMD EPYC)."]}